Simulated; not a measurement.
{"formula": "AlPO4", "space_group": "P6_222", "property": "surface energy and band edges", "of": {"face": "(1 0 -1 2)", "termination": "O, with O at 0.86 Å beneath it as cut"}, "method": {"name": "r²SCAN on a slab, with HSE06 for the band edges that are marked so", "program": "dft", "known_error": "In our tests on ten faces, ionisation energies were on average 0.4 eV off in HSE06 and 0.8 in r²SCAN, and up to 1.1 and 1.7 too low (MgO), and seven faces' affinities 0.3 and 0.4 eV off on average, and up to 0.9 and 1.2; the surface energy is untested."}, "notes": ["The cut parts groups that share a corner in the crystal, and leaves the bridging O on only one of them. Such a face may bond again in a way that wasn't found, and lie much lower.", "The band edges are the crystal's own, and leave out the face's states in the gap.", "The cut isn't flat, but goes round some atoms.", "The cut breaks 5.4 Al–O (1.73 Å) bonds per nm², for the two new faces together.", "The slab is bare and stoichiometric. A learned potential (PET-OMat) chose its cut and starting positions, from which r²SCAN relaxed it, with its middle held. A reconstruction may have been missed.", "The remaining notes are on the crystal's structure and ground state.", "A real form can lie above another if it is made at high pressure or temperature. DFT can also misrank two forms, as r²SCAN puts rutile above anatase, and hcp Co above bcc.", "The gap in r²SCAN is typically 20 to 30% too narrow, by our tests."], "caution": "Some of these results are doubtful; see the notes after them.", "structure": {"cell": {"a": 5.122, "c": 11.27}, "sites": [["Al", "3c", 0.5, 0, 0], ["P", "3d", 0.5, 0, 0.5], ["O", "12k", 0.1939, 0.4203, 0.2441]], "relaxed_in": "r²SCAN", "starting_structure": "a measured one from the Crystallography Open Database", "slab": {"atoms": 90, "thickness_A": 17.4, "surface_cell": {"a": 5.12, "b": 14.34, "gamma": 90.0}}}, "values": {"surface_energy_J_per_m2": 1.18, "ionisation_energy_eV": 9.32, "electron_affinity_eV": 3.1, "ionisation_energy_hse06_eV": 10.22, "electron_affinity_hse06_eV": 2.8, "gap_at_face_eV": 3.46, "filled_surface_states_above_valence_top_eV": 2.07, "empty_surface_states_below_conduction_bottom_eV": 0.7, "tensile_surface_stress_averaged_over_directions_N_per_m": 1.2, "outer_atoms_move_out_from_slab_middle_A": {"O": -0.11}}, "ground_state": {"method": "r²SCAN", "program": "dft", "energy_above_hull_meV_per_atom": 14, "magnetic_order": "none"}, "notes_on_the_results": {"notes": ["Relaxing moves O atoms by up to 1.9 Å, so the values are of a face that has rearranged, and may no longer end as it was cut.", "The gap is wider than any in our tests, so the band edges may be off by more than in those.", "The surface stress isn't converged with thickness: a thinner slab gives 0.7 N/m.", "The remaining notes are on the crystal's structure and ground state.", "Its volume ends 5% larger than in the measured structure from which it began, which is beyond the usual error.", "The crystal lies 14 meV per atom above another structure of this formula, a measured one (COD 9010367) in space group P3_121."]}, "run_times": {"this_property": ["The learned potential PET-OMat, first guess at the structure, which DFT may not use (18 atoms): 9 s on 4 vCPUs (AMD EPYC).", "The learned potential PET-OMat, screening and relaxations of candidate slabs, 3 runs (at most 128 atoms): from 12 min to 18 min (both of those: 1 face) on 16 vCPUs, summing to 48 min.", "r²SCAN relaxation in a fixed cell, 8 runs (cell with vacuum): from 51 s (54 atoms, 8 k-points, 7 steps) to 4.3 min (180 atoms, 4 k-points, 12 steps) on 16 vCPUs (AMD EPYC), summing to 16 min.", "r²SCAN single point, 12 runs: from 21 s (108 atoms, 2 k-points, cell with vacuum) to 11 min (180 atoms, 30 k-points, cell with vacuum) on 16 vCPUs (AMD EPYC), summing to 21 min.", "r²SCAN single point, 5 runs: from 24 s (36 atoms, 24 k-points) to 98 s (54 atoms, 3 k-points, cell with vacuum) on 4 vCPUs, summing to 4.2 min.", "r²SCAN single point with band energies, 4 runs (cell with vacuum): from 87 s (90 atoms, 8 k-points, bands at 18 k-points) to 3.1 min (180 atoms, 4 k-points, bands at 14 k-points) on 16 vCPUs (AMD EPYC), summing to 9.4 min.", "r²SCAN single point with band energies (18 atoms, 32 k-points, bands at 1 k-point): 10 s on 4 vCPUs (AMD EPYC).", "HSE06 single point with band energies (18 atoms, 32 k-points, bands at 2 k-points): 20 s on 16 vCPUs (Intel Xeon).", "HSE06 single point, 2 runs (cell with vacuum): 6.7 min (54 atoms, 3 k-points) and 22 min (108 atoms, 2 k-points) on 16 vCPUs (AMD EPYC).", "Together these used 33 vCPU-hours.", "These runs were for 4 cuts of its faces together."]}}